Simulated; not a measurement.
{"formula": "AgPuCl6", "space_group": "R-3", "property": "Bader charges", "method": {"name": "r²SCAN+U (U = 1 eV on Pu), with Bader's analysis of the density", "program": "our DFT code", "known_error": "In our tests on over 100 crystals, our DFT code's and VASP's mean charges of an element differed by 0.01 e in the median, and by about 0.3 e at most, in perchlorates, where our DFT code's match a calculation with all the electrons."}, "notes": ["A Bader charge is not an oxidation state: in a salt it's usually smaller, and in an alloy it also counts how the atoms share the space.", "Our own script averages the atoms' charges, and gives any maximum of the density on a bond between two like atoms of a non-metal or metalloid to those atoms.", "The values leave out spin–orbit coupling.", "The remaining notes are on the crystal's structure and ground state.", "r²SCAN+U can choose the wrong magnetic order, or give one to a crystal that really has none."], "caution": "The crystal's structure or ground state is in some doubt; see the notes after the results.", "values": {"mean_charges_e": {"Ag": 0.77, "Pu": 2.29, "Cl": -0.51}, "mean_basin_volumes_Å3": {"Ag": 18.1, "Pu": 17.1, "Cl": 30.5}}, "structure": {"cell": {"a": 6.508, "c": 17.973}, "sites": [["Ag", "3a", 0, 0, 0], ["Pu", "3b", 0, 0, 0.5], ["Cl", "18f", 0.0051, 0.3213, 0.5819]], "relaxed_in": "r²SCAN+U (U = 1 eV on Pu)", "starting_structure": "a calculated one from the Open Quantum Materials Database"}, "ground_state": {"method": "r²SCAN+U", "program": "our DFT code", "energy_above_hull_meV_per_atom": 65, "magnetic_order": "antiferromagnetic"}, "notes_on_the_results": {"notes": ["The remaining notes are on the crystal's structure and ground state.", "The ground state's moments on plutonium are the spins alone, without the orbital moments that spin–orbit coupling brings. The real moments on plutonium, and their order, may be quite different, or they may vanish."]}, "run_times": {"this_property": ["Our DFT code, r²SCAN+U single point with Bader charges (16 atoms, 108 k-points, spin-polarised): 53 s on 16 vCPUs (Intel Xeon)."]}}